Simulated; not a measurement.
{"formula": "PtSi3As2", "space_group": "P1", "property": "electronic permittivity and Born charges", "method": {"name": "HSE06 perturbation theory, with the ions held, on the structure from r²SCAN", "program": "dft", "known_error": "In our tests of HSE06 on 19 crystals without moments, the electronic permittivity was typically 2% from the measured one, and at worst 35% too low."}, "notes": ["The structure's stability wasn't tested in HSE06.", "The values leave out spin–orbit coupling."], "caution": "Some of these results are doubtful; see the notes after them.", "values": {"electronic_permittivity": null, "refractive_index": null, "principal_refractive_indices": null, "birefringence": null, "reflectance_below_the_gap": null, "electronic_polarisability_Å3_per_formula_unit": null, "electronic_permittivity_tensor": null, "born_charges_e": null}, "structure": {"cell": {"a": 4.981, "b": 5.672, "c": 8.334, "alpha": 91.86, "beta": 93.25, "gamma": 108.06}, "sites": [["Pt", "1a", 0, 0, 0], ["Pt", "1a", 0.1417, 0.277, 0.428], ["Si", "1a", 0.1945, 0.7468, 0.8361], ["Si", "1a", 0.3239, 0.0518, 0.2341], ["Si", "1a", 0.4845, 0.312, 0.6563], ["Si", "1a", 0.7251, 0.6182, 0.102], ["Si", "1a", 0.8125, 0.2491, 0.1872], ["Si", "1a", 0.8188, 0.9044, 0.5021], ["As", "1a", 0.3373, 0.4081, 0.9124], ["As", "1a", 0.4394, 0.6853, 0.3144], ["As", "1a", 0.6402, 0.9866, 0.7515], ["As", "1a", 0.9402, 0.5613, 0.5942]], "relaxed_in": "r²SCAN", "starting_structure": "a calculated one from the Alexandria database"}, "ground_state": {"method": "r²SCAN", "program": "dft", "energy_above_hull_meV_per_atom": 0, "magnetic_order": "none"}, "notes_on_the_results": {"notes": ["Those differ slightly, which adds to the error of any difference between the runs, and can by itself fail a check.", "The numbers that follow are only as calculated, and are too unsure to count as results. The response to a field didn't converge with the k-points of our usual mesh, and no finer one was run.", "Electronic permittivity ε∞, with the ions held: principal values of 14.52, 15.85 and 16.30, with a mean of 15.55. Well below the gap and above the vibrations, the mean gives a refractive index of 3.944, and the birefringence is 0.228.", "Born charges in e, as means over directions, with their range over an element's sites: Pt −2.83 to −2.71, Si +0.97 to +2.53, As −1.41 to −0.93.", "Where the gap without exact exchange is narrow or closed, as it is here, HSE06's electronic permittivity can be far off.", "The remaining notes are on the crystal's structure and ground state.", "At its size, the gap in r²SCAN is typically 20 to 40% too narrow, by our tests, and can be under half the real one."]}, "run_times": {"this_property": ["HSE06 single point (12 atoms, 40 k-points): 35 s on 16 vCPUs (AMD EPYC).", "HSE06 DFPT permittivity and Born charges with their ground state (12 atoms, 40 k-points): 15 min on 16 vCPUs (AMD EPYC).", "r²SCAN DFPT permittivity and Born charges with their ground state (12 atoms, 40 k-points): 72 s on 16 vCPUs (AMD EPYC).", "r²SCAN DFPT permittivity and Born charges with their ground state (12 atoms, 120 k-points, further k-points of its own for the field's response): 2.5 min on 16 vCPUs (AMD EPYC).", "Together these used 5.2 vCPU-hours."]}}